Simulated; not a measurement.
{"material": "CoAl(110) on Hf-ended SrHfO₃(010) (orthorhombic perovskite structure)", "family": "metal films on oxides and halides", "design": {"metal": "CoAl(110)", "substrate": "SrHfO3(010):Hf"}, "interface": "CoAl(110) on Hf-ended SrHfO₃(010) (orthorhombic perovskite structure)", "metal_structure": "caesium chloride", "model": "A clean film on a clean face, at 0 K. It is strained to a common cell with at least six of its atoms to a layer, and never to a smaller one or a multiple of that, even where the two lattices match, so it usually meets the face at many different sites. The work of adhesion is the work to part them, or twice the metal's surface energy if that is less. The contact angle follows from it by the Young–Dupré equation.", "method": "r²SCAN+rVV10 with PAW at 450 eV, in the DFT code. The learned potential PET-MAD searched for the face's reconstruction and the film's placing, and DFT relaxed the lowest that it found, with the ceramic's lower half held and the film's outer layers rigid. There is no dipole correction. Each material's crystal and surface energy, and an insulator's band edges, were calculated once beforehand, and aren't among this design's timed runs.", "check_against_measurements": {"summary": "The work of adhesion was compared with published wetting, mostly read at second hand (Harding 1970, Ogino 1973, Li 1992, Gladkikh 2015, and others). Nearly all is of liquid drops, whose works were divided by 0.78, the median ratio of the liquids' measured tensions to the calculated surface energies. On 46 pairs, changes were 0.73 J/m² off, against 0.84 for predicting none, but changes of substrate alone were no better than predicting none, and Fe, Co and Ni on silica came out about 1 J/m² too low. So the least change is supported only for a change of metal. A single contact angle, fitted to all pairs, does better, at 0.60. Pairs that reacted in the laboratory were left out, though some are allowed here, such as Ti on MgO. The angle was not scored, and the height and the barrier are unchecked. Three pairs that were found later, on Y₂O₃ and BaTiO₃, were missed by 0.4 to 0.6 J/m², and leave those figures nearly as they are. Only 16 of the listed crystals were compared, so the rest are unchecked, as are films of Sb, Bi and compounds.", "properties": {"work of adhesion": {"bar": "missed, with an error in a change of 0.73 J/m² where at most 0.45 was allowed, and 73% of signs right where 80% were needed", "least_change_taken_as_resolved": "0.8 J/m²"}}, "failed": {"a work of adhesion's change between two substrates": "an error in a change of 0.68 J/m², against a bar of 0.45 and 0.60 for predicting no change"}}, "warnings": ["This face's ending names its highest atoms, or an ionic crystal's highest cation, which needn't make up its whole outer plane.", "The film is perfectly ordered, and none of its elements is let gather at a face. Its contact angle is only formal."], "work_of_adhesion_J_per_m2": 1.3, "work_to_part_J_per_m2": 1.3, "work_to_part_before_sides_relax_J_per_m2": 2.42, "work_to_part_by_PET_MAD_J_per_m2": 0.82, "given_back_as_sides_relax_J_per_m2": {"film": 0.22, "ceramic": 0.9}, "contact_angle_degrees": 121, "metal_surface_energy_J_per_m2": 2.67, "ceramic_surface_energy_mean_of_both_faces_J_per_m2": 1.52, "first_layer_above_highest_ceramic_atom_angstrom": 1.49, "first_layer_to_nearest_ceramic_atom": {"Al–Sr": {"least_angstrom": 4.29, "mean_angstrom": 4.72, "film_atoms": 6, "film_atoms_near_the_least": 2, "near_means_within_angstrom": 0.35}, "Al–O": {"least_angstrom": 1.91, "mean_angstrom": 2.49, "film_atoms": 6, "film_atoms_near_the_least": 3, "near_means_within_angstrom": 0.35}, "Al–Hf": {"least_angstrom": 2.88, "mean_angstrom": 3.02, "film_atoms": 6, "film_atoms_near_the_least": 6, "near_means_within_angstrom": 0.35}, "Co–Sr": {"least_angstrom": 4.57, "mean_angstrom": 4.9, "film_atoms": 6, "film_atoms_near_the_least": 3, "near_means_within_angstrom": 0.35}, "Co–O": {"least_angstrom": 2.17, "mean_angstrom": 2.74, "film_atoms": 6, "film_atoms_near_the_least": 3, "near_means_within_angstrom": 0.35}, "Co–Hf": {"least_angstrom": 2.63, "mean_angstrom": 3.09, "film_atoms": 6, "film_atoms_near_the_least": 3, "near_means_within_angstrom": 0.35}}, "in_the_top_angstrom_of_a_cell_of_the_bare_face": "4 O and 2 Hf", "area_angstrom2": 66.5, "film_principal_strains": [0.021, -0.0328], "angle_as_laid_between_film_shortest_in_plane_bond_and_face_shortest_repeat_degrees": 36.7, "k_mesh": [5, 2, 1], "electron_barrier_with_HSE06_edges_eV": 2.23, "ceramic_HSE06_gap_on_its_mesh_eV": 5.88, "barrier_range_over_the_middle_atoms_eV": 0.75, "barrier_definition": "The bulk's HSE06 conduction edge, lined up on the electrostatic potential at the slab's middle atoms, less the slab's r²SCAN+rVV10 Fermi level. The range is the span of those atoms' line-ups. That span is between single sites of a thin, relaxed slab, and isn't the mean's error. In 173 test designs the innermost atoms alone moved the mean by at most about 0.25 eV.", "bulk_HSE06_and_r2SCAN_edges_seconds_on_16_CPUs": 79, "crystals": ["SrHfO₃ is indexed in Pnma, with a = 5.781 Å, b = 8.139 Å, c = 5.754 Å, as DFT relaxed it. It started from the Materials Project's entry mp-3378, which PET-MAD relaxed first.", "CoAl is indexed in Pm-3m, with a = 2.818 Å, as DFT relaxed it. It started from the Materials Project's entry mp-284, which PET-MAD relaxed first."], "structure_relaxed_by_PET_MAD": {"cell_angstrom": [[5.754, 0.0, 0.0], [0.0, 11.562, 0.0], [0.0, 0.0, 25.6]], "elements": ["Sr", "Sr", "Sr", "Sr", "O", "O", "O", "O", "O", "O", "O", "O", "Hf", "Hf", "Hf", "Hf", "O", "O", "O", "O", "Sr", "Sr", "Sr", "Sr", "O", "O", "O", "O", "O", "O", "O", "O", "Hf", "Hf", "Hf", "Hf", "O", "O", "O", "O", "Al", "Al", "Al", "Al", "Al", "Al", "Co", "Co", "Co", "Co", "Co", "Co", "Al", "Al", "Al", "Al", "Al", "Al", "Co", "Co", "Co", "Co", "Co", "Co", "Al", "Al", "Al", "Al", "Al", "Al", "Co", "Co", "Co", "Co", "Co", "Co", "Al", "Al", "Al", "Al", "Al", "Al", "Co", "Co", "Co", "Co", "Co", "Co"], "positions_angstrom": [[5.654, 5.559, 5.641], [5.654, 11.34, 5.641], [2.976, 2.668, 5.642], [2.976, 8.449, 5.642], [5.371, 3.041, 5.5], [5.371, 8.822, 5.5], [3.26, 0.15, 5.5], [3.26, 5.931, 5.5], [1.665, 4.096, 7.228], [1.665, 9.878, 7.228], [1.212, 1.206, 7.228], [1.212, 6.987, 7.228], [2.87, 11.537, 7.483], [2.87, 5.756, 7.483], [0.007, 2.865, 7.483], [0.007, 8.646, 7.483], [4.503, 4.524, 7.822], [4.503, 10.305, 7.822], [4.128, 1.633, 7.822], [4.128, 7.414, 7.822], [2.921, 2.91, 9.651], [2.895, 8.909, 9.513], [5.789, 0.159, 9.612], [5.686, 5.883, 9.549], [2.372, 5.586, 9.613], [2.504, 11.531, 9.596], [0.44, 2.949, 9.634], [0.46, 8.51, 9.536], [4.387, 1.486, 11.263], [4.089, 7.354, 10.99], [4.341, 4.442, 11.228], [4.487, 10.188, 11.065], [-0.052, 2.96, 11.627], [-0.052, 8.6, 11.479], [3.036, -0.075, 11.655], [2.871, 5.91, 11.532], [1.546, 1.464, 11.826], [1.025, 6.888, 11.9], [1.579, 4.283, 12.589], [1.685, 9.78, 11.78], [7.493, 5.407, 14.125], [7.459, 1.483, 13.73], [7.646, 9.357, 13.638], [4.649, 5.401, 14.135], [4.611, 1.534, 14.098], [4.585, 9.278, 14.159], [6.19, 7.421, 13.974], [6.124, 3.427, 14.191], [6.041, -0.412, 14.26], [8.984, 7.289, 14.172], [8.915, 3.433, 14.192], [8.954, -0.327, 14.281], [7.528, 7.361, 16.066], [7.537, 3.47, 16.133], [7.509, -0.37, 16.128], [4.672, 7.346, 16.078], [4.635, 3.477, 16.105], [4.653, -0.369, 16.163], [6.098, 5.409, 16.125], [6.093, 1.571, 16.119], [6.106, 9.25, 16.117], [8.96, 5.416, 16.154], [8.951, 1.561, 16.147], [8.952, 9.266, 16.15], [7.526, 5.413, 18.107], [7.526, 1.559, 18.107], [7.526, 9.267, 18.107], [4.649, 5.413, 18.107], [4.649, 1.559, 18.107], [4.649, 9.267, 18.107], [6.087, 7.34, 18.107], [6.087, 3.486, 18.107], [6.087, -0.368, 18.107], [8.964, 7.34, 18.107], [8.964, 3.486, 18.107], [8.964, -0.368, 18.107], [7.526, 7.34, 20.1], [7.526, 3.486, 20.1], [7.526, -0.368, 20.1], [4.649, 7.34, 20.1], [4.649, 3.486, 20.1], [4.649, -0.368, 20.1], [6.087, 5.413, 20.1], [6.087, 1.559, 20.1], [6.087, 9.267, 20.1], [8.964, 5.413, 20.1], [8.964, 1.559, 20.1], [8.964, 9.267, 20.1]]}, "structure_relaxed_by_DFT": {"cell_angstrom": [[5.754, 0.0, 0.0], [0.0, 11.562, 0.0], [0.0, 0.0, 25.6]], "elements": ["Sr", "Sr", "Sr", "Sr", "O", "O", "O", "O", "O", "O", "O", "O", "Hf", "Hf", "Hf", "Hf", "O", "O", "O", "O", "Sr", "Sr", "Sr", "Sr", "O", "O", "O", "O", "O", "O", "O", "O", "Hf", "Hf", "Hf", "Hf", "O", "O", "O", "O", "Al", "Al", "Al", "Al", "Al", "Al", "Co", "Co", "Co", "Co", "Co", "Co", "Al", "Al", "Al", "Al", "Al", "Al", "Co", "Co", "Co", "Co", "Co", "Co", "Al", "Al", "Al", "Al", "Al", "Al", "Co", "Co", "Co", "Co", "Co", "Co", "Al", "Al", "Al", "Al", "Al", "Al", "Co", "Co", "Co", "Co", "Co", "Co"], "positions_angstrom": [[5.654, 5.559, 5.641], [5.654, 11.34, 5.641], [2.976, 2.668, 5.642], [2.976, 8.449, 5.642], [5.371, 3.041, 5.5], [5.371, 8.822, 5.5], [3.26, 0.15, 5.5], [3.26, 5.931, 5.5], [1.665, 4.096, 7.228], [1.665, 9.878, 7.228], [1.212, 1.206, 7.228], [1.212, 6.987, 7.228], [2.87, 11.537, 7.483], [2.87, 5.756, 7.483], [0.007, 2.865, 7.483], [0.007, 8.646, 7.483], [4.503, 4.524, 7.822], [4.503, 10.305, 7.822], [4.128, 1.633, 7.822], [4.128, 7.414, 7.822], [2.926, 2.929, 9.641], [2.893, 8.913, 9.498], [5.785, 0.169, 9.588], [5.68, 5.893, 9.544], [2.37, 5.58, 9.602], [2.485, 11.538, 9.581], [0.448, 2.957, 9.627], [0.468, 8.518, 9.522], [4.387, 1.505, 11.243], [4.095, 7.362, 10.963], [4.354, 4.462, 11.238], [4.486, 10.206, 11.015], [-0.05, 2.963, 11.61], [-0.057, 8.622, 11.453], [3.035, -0.071, 11.64], [2.864, 5.929, 11.521], [1.547, 1.472, 11.833], [1.025, 6.9, 11.844], [1.597, 4.301, 12.583], [1.676, 9.788, 11.774], [7.502, 5.413, 14.128], [7.46, 1.46, 13.74], [7.652, 9.37, 13.644], [4.635, 5.394, 14.129], [4.613, 1.538, 14.104], [4.576, 9.27, 14.156], [6.191, 7.414, 13.95], [6.147, 3.427, 14.168], [6.034, -0.418, 14.248], [8.982, 7.284, 14.166], [8.882, 3.42, 14.175], [8.974, -0.33, 14.254], [7.529, 7.358, 16.057], [7.534, 3.474, 16.133], [7.518, -0.373, 16.101], [4.669, 7.343, 16.071], [4.64, 3.476, 16.085], [4.651, -0.371, 16.153], [6.093, 5.416, 16.104], [6.096, 1.565, 16.101], [6.109, 9.245, 16.099], [8.962, 5.41, 16.144], [8.952, 1.569, 16.134], [8.953, 9.257, 16.141], [7.526, 5.412, 18.099], [7.526, 1.558, 18.099], [7.526, 9.266, 18.099], [4.649, 5.412, 18.099], [4.649, 1.558, 18.099], [4.649, 9.266, 18.099], [6.087, 7.339, 18.099], [6.087, 3.485, 18.099], [6.087, -0.369, 18.099], [8.964, 7.339, 18.099], [8.964, 3.485, 18.099], [8.964, -0.369, 18.099], [7.526, 7.339, 20.091], [7.526, 3.485, 20.091], [7.526, -0.369, 20.091], [4.649, 7.339, 20.091], [4.649, 3.485, 20.091], [4.649, -0.369, 20.091], [6.087, 5.412, 20.091], [6.087, 1.558, 20.091], [6.087, 9.266, 20.091], [8.964, 5.412, 20.091], [8.964, 1.558, 20.091], [8.964, 9.266, 20.091]]}, "notes_on_the_results": {"warnings": ["The ceramic's top, from which the height is taken, is at its highest O, and 0.79 Å above the bare face's. Of the atoms in its outer 1 Å, 1 of 8 O has risen by 0.79 Å, 2 of 4 Hf have risen by 0.11 to 0.14 Å and 2 of 8 O have sunk by 0.30 to 0.36 Å. The rest have kept their heights within 0.1 Å."]}, "run_times": ["search of a film's placings with PET-MAD (88 atoms): 185 s on 16 vCPUs (AMD EPYC).", "r²SCAN+rVV10 relaxation of a slab, 5 runs (40 to 88 atoms): 52 to 465 s each on 16 vCPUs (AMD EPYC, Intel Xeon).", "r²SCAN+rVV10 levels of a slab (88 atoms): 72 s on 16 vCPUs (AMD EPYC)."]}